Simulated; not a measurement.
{"series": "Core levels after a step on bare Ru(0001): SiH₄ loses one H after another, the first as it arrives from the gas", "what_changes": "the number of ligands already lost", "about": "These values are gathered from the members' own records, and the series may have further members that aren't given here. A pair of members is compared in the methods that have both. The methods disagree on it if two put it in opposite orders, each by more than any stated margin, and it's otherwise too close to tell if one is within that margin. Signs are counted likewise. A percentage is null where the mean size is within the margin. Agreement between methods doesn't show that they're right.", "quantities": [{"quantity": "Si 2p3/2 binding energy from the Fermi level, in eV", "methods_and_checks": ["Plane-wave PAW DFT in VASP 6.6.1, as the difference of total energies with and without a core hole, corrected on a surface for the hole's periodic images. Each functional takes the same structure, which r²SCAN+rVV10 in our DFT code relaxed, mostly from a learned potential's proposal. Each element's binding energies are tied to one measured line, so the functionals' agreement on their size shows little, and it's their changes between members that test them. The runs have a frozen core, and on our test molecules r²SCAN's 2p shifts of Al, Si, P and S were on average 6 to 7% larger than all-electron PySCF's, by up to 0.6 eV, and some metals' were off by as large a share or more. A small shift whose initial- and final-state parts nearly cancel can be off by a larger one. A member with unlike atoms of an element gives the sort that its note names. Unless the quantity names an element, that atom can be of another element from one member to the next, as the one that binds comes first. Outside metals each face has its own zero, its vacuum level, so a change of binding energy between faces includes that of their potentials, and spectra wouldn't show it as it stands. Members can differ in their site and coverage, and their own records have the known errors."], "members": [{"member": "1", "note": "2p3/2 of Si in SiH, bonded to H, and to 3 Ru of the surface; its own record has a doubt; its sort is unchecked against measurements", "r²SCAN": 98.82, "RPBE": 98.9, "PBEsol": 99.01}, {"member": "2", "note": "2p3/2 of Si, bonded to 3 Ru of the surface; its own record has a doubt; its sort is unchecked against measurements", "r²SCAN": 98.41, "RPBE": 98.52, "PBEsol": 98.7}], "agreement": {"margin": 0.1, "all methods": {"on_each_member's_sign": {"agree": 2, "disagree": 0}, "on_each_pair's_order": {"agree": 1, "disagree": 0}}, "RPBE against r²SCAN": {"on_each_member's_sign": {"agree": 2, "disagree": 0}, "on_each_pair's_order": {"agree": 1, "disagree": 0}, "mean_difference": 0.095, "mean_absolute_difference_as_percent_of_the_mean_size": 0.1, "mean_absolute_difference_in_changes_between_members_as_percent_of_their_mean_size": 7.3}, "PBEsol against r²SCAN": {"on_each_member's_sign": {"agree": 2, "disagree": 0}, "on_each_pair's_order": {"agree": 1, "disagree": 0}, "mean_difference": 0.24, "mean_absolute_difference_as_percent_of_the_mean_size": 0.2, "mean_absolute_difference_in_changes_between_members_as_percent_of_their_mean_size": 24.4}}}, {"quantity": "shift from the substrate's own line, of a surface atom that the species has changed, in eV", "methods_and_checks": ["Plane-wave PAW DFT in VASP 6.6.1, as the difference of total energies with and without a core hole, corrected on a surface for the hole's periodic images. Each functional takes the same structure, which r²SCAN+rVV10 in our DFT code relaxed, mostly from a learned potential's proposal. Each element's binding energies are tied to one measured line, so the functionals' agreement on their size shows little, and it's their changes between members that test them. The runs have a frozen core, and on our test molecules r²SCAN's 2p shifts of Al, Si, P and S were on average 6 to 7% larger than all-electron PySCF's, by up to 0.6 eV, and some metals' were off by as large a share or more. A small shift whose initial- and final-state parts nearly cancel can be off by a larger one. A member with unlike atoms of an element gives the sort that its note names. Unless the quantity names an element, that atom can be of another element from one member to the next, as the one that binds comes first. Outside metals each face has its own zero, its vacuum level, so a change of binding energy between faces includes that of their potentials, and spectra wouldn't show it as it stands. Members can differ in their site and coverage, and their own records have the known errors."], "members": [{"member": "1", "note": "3d5/2 of surface Ru bonded to H and 9 Ru, and to Si of the species; its own record has a doubt; its sort is unchecked against measurements", "r²SCAN": -0.34, "RPBE": -0.33, "PBEsol": -0.35}, {"member": "2", "note": "3d5/2 of surface Ru bonded to H and 9 Ru, and to Si of the species; its own record has a doubt; its sort is unchecked against measurements", "r²SCAN": -0.32, "RPBE": -0.32, "PBEsol": -0.32}], "agreement": {"margin": 0.1, "all methods": {"on_each_member's_sign": {"agree": 2, "disagree": 0}, "on_each_pair's_order": {"agree": 0, "disagree": 0, "too_close_to_tell": 1}}, "RPBE against r²SCAN": {"on_each_member's_sign": {"agree": 2, "disagree": 0}, "on_each_pair's_order": {"agree": 0, "disagree": 0, "too_close_to_tell": 1}, "mean_difference": 0.005, "mean_absolute_difference_as_percent_of_the_mean_size": 1.5, "mean_absolute_difference_in_changes_between_members_as_percent_of_their_mean_size": null}, "PBEsol against r²SCAN": {"on_each_member's_sign": {"agree": 2, "disagree": 0}, "on_each_pair's_order": {"agree": 0, "disagree": 0, "too_close_to_tell": 1}, "mean_difference": -0.005, "mean_absolute_difference_as_percent_of_the_mean_size": 1.5, "mean_absolute_difference_in_changes_between_members_as_percent_of_their_mean_size": null}}}]}